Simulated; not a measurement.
{"series": "Ions by the loss of O from CrO2Fₙ, in the gas", "what_changes": "the number of F ligands, n", "about": "These values are gathered from the members' own records, and the series may have further members that aren't given here. A pair of members is compared in the methods that have both. The methods disagree on it if two put it in opposite orders, each by more than any stated margin, and it's otherwise too close to tell if one is within that margin. Signs are counted likewise. A percentage is null where the mean size is within the margin. Agreement between methods doesn't show that they're right.", "quantities": [{"quantity": "the threshold at 0 K of dissociative attachment, with the electron on what is lost, in eV", "methods_and_checks": ["A threshold is the least energy that an electron has to bring for the parts at rest, with no barrier or resonance calculated, and a negative one means that the step gives out energy. Single points in PySCF, in a triple-zeta basis with diffuse functions (quadruple zeta for CCSD(T)), on ωB97X-D3(BJ) structures, with a shared spin–orbit shift and, unless the value is vertical, zero-point energy. A member may never have been made. Each ion has the lowest form that any start reached. Other isomers weren't searched for, and may lie lower. Thresholds of attachment aren't checked against measurements."], "members": [{"member": "e⁻ + CrO2 → CrO + O⁻", "note": "ωB97M-V is 0.61 eV from CCSD(T) for this value, so the main value is unsure. CCSD(T) is unsure, since its triples move it by 1.04 eV for this value. Its own record has more doubts.", "ωB97M-V": 3.58, "PBE0-D3(BJ)": 3.57, "r²SCAN-D4": 3.95, "B2GP-PLYP-D3(BJ)": 4.67, "CCSD(T)": 4.19}, {"member": "e⁻ + CrO2F → CrOF + O⁻", "note": "ωB97M-V is 0.62 eV from CCSD(T) for this value, so the main value is unsure. CCSD(T) is unsure, since its triples move it by 1.05 eV for this value. Its own record has more doubts.", "ωB97M-V": 2.77, "PBE0-D3(BJ)": 2.88, "r²SCAN-D4": 3.65, "B2GP-PLYP-D3(BJ)": 2.28, "CCSD(T)": 3.39}, {"member": "e⁻ + CrO2F2 → CrOF2 + O⁻", "note": "ωB97M-V is 1.12 eV from CCSD(T) for this value, so the main value is unsure. CCSD(T) is unsure, since its triples move it by 1.70 eV for this value. Its own record has more doubts.", "ωB97M-V": 1.96, "PBE0-D3(BJ)": 2.22, "r²SCAN-D4": 3.29, "B2GP-PLYP-D3(BJ)": 4.67, "CCSD(T)": 3.08}], "agreement": {"margin": 0.05, "all methods": {"on_each_member's_sign": {"agree": 3, "disagree": 0}, "on_each_pair's_order": {"agree": 1, "disagree": 1, "too_close_to_tell": 1}}, "PBE0-D3(BJ) against ωB97M-V": {"on_each_member's_sign": {"agree": 3, "disagree": 0}, "on_each_pair's_order": {"agree": 3, "disagree": 0}, "mean_difference": 0.12, "mean_absolute_difference_as_percent_of_the_mean_size": 4.6, "mean_absolute_difference_in_changes_between_members_as_percent_of_their_mean_size": 16.7}, "r²SCAN-D4 against ωB97M-V": {"on_each_member's_sign": {"agree": 3, "disagree": 0}, "on_each_pair's_order": {"agree": 3, "disagree": 0}, "mean_difference": 0.86, "mean_absolute_difference_as_percent_of_the_mean_size": 31.0, "mean_absolute_difference_in_changes_between_members_as_percent_of_their_mean_size": 59.3}, "B2GP-PLYP-D3(BJ) against ωB97M-V": {"on_each_member's_sign": {"agree": 3, "disagree": 0}, "on_each_pair's_order": {"agree": 1, "disagree": 1, "too_close_to_tell": 1}, "mean_difference": 1.1, "mean_absolute_difference_as_percent_of_the_mean_size": 51.6, "mean_absolute_difference_in_changes_between_members_as_percent_of_their_mean_size": 197.5}, "CCSD(T) against ωB97M-V": {"on_each_member's_sign": {"agree": 3, "disagree": 0}, "on_each_pair's_order": {"agree": 3, "disagree": 0}, "mean_difference": 0.783, "mean_absolute_difference_as_percent_of_the_mean_size": 28.3, "mean_absolute_difference_in_changes_between_members_as_percent_of_their_mean_size": 31.5}}}, {"quantity": "the threshold at 0 K of dissociative ionisation, in eV", "methods_and_checks": ["A threshold is the least energy that an electron has to bring for the parts at rest, with no barrier or resonance calculated, and a negative one means that the step gives out energy. Single points in PySCF, in a triple-zeta basis with diffuse functions (quadruple zeta for CCSD(T)), on ωB97X-D3(BJ) structures, with a shared spin–orbit shift and, unless the value is vertical, zero-point energy. A member may never have been made. Each ion has the lowest form that any start reached. Other isomers weren't searched for, and may lie lower. The check that follows covers only the members that are marked as within it. On 16 measured thresholds of dissociative ionisation (of halomethanes, three hydrides and three carbonyls), ωB97M-V is off by a mean of 0.25 eV (2.1%), which passes the limit of 3% that was set beforehand, as do its trends."], "members": [{"member": "e⁻ + CrO2 → CrO⁺ + O + 2 e⁻", "note": "ωB97M-V is 0.63 eV from CCSD(T) for this value, so the main value is unsure. CCSD(T) is unsure, since its triples move it by 1.30 eV for this value. Its own record has more doubts.", "ωB97M-V": 13.07, "PBE0-D3(BJ)": 13.17, "r²SCAN-D4": 13.86, "B2GP-PLYP-D3(BJ)": 14.27, "CCSD(T)": 13.7}, {"member": "e⁻ + CrO2F → CrOF⁺ + O + 2 e⁻", "note": "ωB97M-V is 0.49 eV from CCSD(T) for this value, so the main value is unsure. CCSD(T) is unsure, since its triples move it by 0.94 eV for this value. Its own record has more doubts.", "ωB97M-V": 13.63, "PBE0-D3(BJ)": 13.68, "r²SCAN-D4": 14.51, "B2GP-PLYP-D3(BJ)": 13.17, "CCSD(T)": 14.12}, {"member": "e⁻ + CrO2F2 → CrOF2⁺ + O + 2 e⁻", "note": "ωB97M-V is 0.89 eV from CCSD(T) for this value, so the main value is unsure. CCSD(T) is unsure, since its triples move it by 1.32 eV for this value. Its own record has more doubts.", "ωB97M-V": 14.79, "PBE0-D3(BJ)": 14.88, "r²SCAN-D4": 15.52, "B2GP-PLYP-D3(BJ)": 16.36, "CCSD(T)": 15.68}], "agreement": {"margin": 0.05, "all methods": {"on_each_member's_sign": {"agree": 3, "disagree": 0}, "on_each_pair's_order": {"agree": 2, "disagree": 1}}, "PBE0-D3(BJ) against ωB97M-V": {"on_each_member's_sign": {"agree": 3, "disagree": 0}, "on_each_pair's_order": {"agree": 3, "disagree": 0}, "mean_difference": 0.08, "mean_absolute_difference_as_percent_of_the_mean_size": 0.6, "mean_absolute_difference_in_changes_between_members_as_percent_of_their_mean_size": 2.9}, "r²SCAN-D4 against ωB97M-V": {"on_each_member's_sign": {"agree": 3, "disagree": 0}, "on_each_pair's_order": {"agree": 3, "disagree": 0}, "mean_difference": 0.8, "mean_absolute_difference_as_percent_of_the_mean_size": 5.8, "mean_absolute_difference_in_changes_between_members_as_percent_of_their_mean_size": 8.7}, "B2GP-PLYP-D3(BJ) against ωB97M-V": {"on_each_member's_sign": {"agree": 3, "disagree": 0}, "on_each_pair's_order": {"agree": 2, "disagree": 1}, "mean_difference": 0.77, "mean_absolute_difference_as_percent_of_the_mean_size": 7.8, "mean_absolute_difference_in_changes_between_members_as_percent_of_their_mean_size": 118.0}, "CCSD(T) against ωB97M-V": {"on_each_member's_sign": {"agree": 3, "disagree": 0}, "on_each_pair's_order": {"agree": 3, "disagree": 0}, "mean_difference": 0.67, "mean_absolute_difference_as_percent_of_the_mean_size": 4.8, "mean_absolute_difference_in_changes_between_members_as_percent_of_their_mean_size": 23.3}}}, {"quantity": "the threshold at 0 K of dissociative attachment, with the electron on what remains, in eV", "methods_and_checks": ["A threshold is the least energy that an electron has to bring for the parts at rest, with no barrier or resonance calculated, and a negative one means that the step gives out energy. Single points in PySCF, in a triple-zeta basis with diffuse functions (quadruple zeta for CCSD(T)), on ωB97X-D3(BJ) structures, with a shared spin–orbit shift and, unless the value is vertical, zero-point energy. A member may never have been made. Each ion has the lowest form that any start reached. Other isomers weren't searched for, and may lie lower. Thresholds of attachment aren't checked against measurements."], "members": [{"member": "e⁻ + CrO2 → CrO⁻ + O", "note": "The methods disagree on the spin of CrO⁻: the quartet is lower in ωB97M-V, by up to 0.02 eV. The relaxed CrO⁻ is taken as the sextet in every method. ωB97M-V is 0.55 eV from CCSD(T) for this value, so the main value is unsure. Its own record has more doubts.", "ωB97M-V": 3.88, "PBE0-D3(BJ)": 3.78, "r²SCAN-D4": 4.19, "B2GP-PLYP-D3(BJ)": 4.57, "CCSD(T)": 4.43}, {"member": "e⁻ + CrO2F → CrOF⁻ + O", "note": "ωB97M-V is 0.69 eV from CCSD(T) for this value, so the main value is unsure. CCSD(T) is unsure, since its triples move it by 1.43 eV for this value. Its own record has more doubts.", "ωB97M-V": 2.65, "PBE0-D3(BJ)": 2.67, "r²SCAN-D4": 3.67, "B2GP-PLYP-D3(BJ)": 1.83, "CCSD(T)": 3.34}, {"member": "e⁻ + CrO2F2 → CrOF2⁻ + O", "note": "ωB97M-V is 1.29 eV from CCSD(T) for this value, so the main value is unsure. CCSD(T) is unsure, since its triples move it by 2.33 eV for this value. Its own record has more doubts.", "ωB97M-V": 0.98, "PBE0-D3(BJ)": 1.24, "r²SCAN-D4": 2.75, "B2GP-PLYP-D3(BJ)": 3.46, "CCSD(T)": 2.27}], "agreement": {"margin": 0.05, "all methods": {"on_each_member's_sign": {"agree": 3, "disagree": 0}, "on_each_pair's_order": {"agree": 2, "disagree": 1}}, "PBE0-D3(BJ) against ωB97M-V": {"on_each_member's_sign": {"agree": 3, "disagree": 0}, "on_each_pair's_order": {"agree": 3, "disagree": 0}, "mean_difference": 0.06, "mean_absolute_difference_as_percent_of_the_mean_size": 5.1, "mean_absolute_difference_in_changes_between_members_as_percent_of_their_mean_size": 12.4}, "r²SCAN-D4 against ωB97M-V": {"on_each_member's_sign": {"agree": 3, "disagree": 0}, "on_each_pair's_order": {"agree": 3, "disagree": 0}, "mean_difference": 1.03, "mean_absolute_difference_as_percent_of_the_mean_size": 41.3, "mean_absolute_difference_in_changes_between_members_as_percent_of_their_mean_size": 50.3}, "B2GP-PLYP-D3(BJ) against ωB97M-V": {"on_each_member's_sign": {"agree": 3, "disagree": 0}, "on_each_pair's_order": {"agree": 2, "disagree": 1}, "mean_difference": 0.783, "mean_absolute_difference_as_percent_of_the_mean_size": 53.1, "mean_absolute_difference_in_changes_between_members_as_percent_of_their_mean_size": 113.8}, "CCSD(T) against ωB97M-V": {"on_each_member's_sign": {"agree": 3, "disagree": 0}, "on_each_pair's_order": {"agree": 3, "disagree": 0}, "mean_difference": 0.843, "mean_absolute_difference_as_percent_of_the_mean_size": 33.7, "mean_absolute_difference_in_changes_between_members_as_percent_of_their_mean_size": 25.5}}}]}